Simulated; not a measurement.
{"formula": "Ba2MnPdO6", "space_group": "R-3m", "property": "dielectric response", "method": {"name": "r²SCAN+U (U = 1.7 eV on Mn) finite displacements for the vibrations and the Born charges, by forces and Berry phases, and HSE06 perturbation theory for the electronic permittivity, at 0 K, in its magnetic order and averaged over that order's domains", "program": "dft", "known_error": "In our tests of this method on magnetic insulators in which HSE06 gave a value, most of them with a U, the electronic permittivity was typically 5% from the measured one (12 crystals, whose mean errors reached 10%), and the static one typically 7% (15, many measured at room temperature, whose mean errors reached 21%)."}, "notes": ["Perturbation theory here doesn't take r²SCAN with spin, so the electronic permittivity is HSE06's, on the same structure.", "The indices and the reflectance, at normal incidence, hold well below the gap and above the vibrations, and the polarisability is by Clausius and Mossotti's relation. A single permittivity is a mean over directions, and the single index and the reflectance follow from the mean electronic permittivity. The principal indices are listed lowest first, and the birefringence is their spread.", "Tensors have x along a and y in the plane of a and b, and a Born tensor is that of the atom at its site's listed position, with a row for each direction of the field. An element's sites are numbered in the structure's order.", "The listed frequencies are harmonic, at Γ and transverse, with each degenerate set given once, and a negative one is imaginary. Stability away from Γ wasn't calculated.", "The remaining notes are on the crystal's structure and ground state.", "In our tests on oxides, the gap in r²SCAN with a U missed measured ones by 0.5 eV on average, and was about as often too wide as too narrow.", "r²SCAN+U can choose the wrong magnetic order, or give one to a crystal that really has none."], "caution": "Some of these results are doubtful; see the notes after them.", "values": {"static_permittivity": null, "electronic_permittivity": 6.76, "ionic_permittivity": null, "refractive_index": 2.6, "principal_refractive_indices": [2.501, 2.501, 2.785], "birefringence": 0.284, "reflectance_below_the_gap": 0.197, "electronic_polarisability_Å3_per_formula_unit": 21.0, "static_permittivity_tensor": null, "electronic_permittivity_tensor": [[6.26, 0, 0], [0, 6.26, 0], [0, 0, 7.76]], "born_charges_e": [{"site": "Ba1", "mean": 3.01, "tensor": [[2.96, 0, 0], [0, 2.96, 0], [0, 0, 3.1]]}, {"site": "Ba2", "mean": 2.95, "tensor": [[3.26, 0, 0], [0, 3.26, 0], [0, 0, 2.34]]}, {"site": "Mn1", "mean": 8.04, "tensor": [[8.39, 0, 0], [0, 8.39, 0], [0, 0, 7.35]]}, {"site": "Mn2", "mean": 3.16, "tensor": [[0.41, 0, 0], [0, 0.41, 0], [0, 0, 8.66]]}, {"site": "Pd", "mean": 4.58, "tensor": [[4.97, 0, 0], [0, 4.97, 0], [0, 0, 3.81]]}, {"site": "O1", "mean": -2.32, "tensor": [[-2.35, 0.7, -0.8], [0.7, -1.55, 0.46], [0.01, -0.01, -3.07]]}, {"site": "O2", "mean": -3.06, "tensor": [[-4.02, 1.33, -1.3], [1.33, -2.48, 0.75], [-1.65, 0.96, -2.68]]}], "infrared_active_frequencies_cm-1": [93, 94, 109, 135, 151, 174, 194, 222, 269, 296, 384, 388, 426, 456, 528, 569, 608, 635], "permittivity_that_each_adds": null, "other_optical_frequencies_cm-1": [-109, -47, 91, 101, 103, 119, 139, 170, 228, 240, 266, 272, 326, 370, 436, 538, 543, 575, 624, 686], "highest_polar_longitudinal_frequency_cm-1": 678}, "structure": {"cell": {"a": 5.717, "c": 28.336}, "sites": [["Ba", "6c", 0, 0, 0.1227], ["Ba", "6c", 0, 0, 0.2902], ["Mn", "3a", 0, 0, 0], ["Mn", "3b", 0, 0, 0.5], ["Pd", "6c", 0, 0, 0.4099], ["O", "18h", 0.149, 0.851, 0.4574], ["O", "18h", 0.1569, 0.8431, 0.04]], "relaxed_in": "r²SCAN+U (U = 1.7 eV on Mn)", "starting_structure": "a calculated one from the Alexandria database"}, "ground_state": {"method": "r²SCAN+U", "program": "dft", "energy_above_hull_meV_per_atom": 52, "magnetic_order": "antiferromagnetic", "kind_of_order_is_decided_in_this_method": false}, "notes_on_the_results": {"notes": ["The static permittivity is too unsure to count as a result. A vibration at Γ is imaginary, at 109i cm⁻¹, so in r²SCAN+U the crystal would distort, unless zero-point motion or heat holds it. The ions' response holds only at a minimum. Moving the atoms along the vibration at 109i cm⁻¹ would lower the space group to R-3. As calculated, the static permittivity would be 47.7 in the plane of a and b and 33.1 along c, with a mean of 42.8.", "The lowest optical vibration's kinetic energy is 100% O, and the highest one's 98% O.", "By site, the lowest vibration's kinetic energy is 98% O2.", "Where the gap without exact exchange is narrow or closed, as it is here, HSE06's electronic permittivity can be far off.", "The structure's symmetry forbids piezoelectricity.", "For comparison, the crystal was relaxed again and calculated wholly in PBEsol, with a U of 3.9 eV on Mn. Its volume there is 1.8% smaller, and its space group is C2/m. Its gap on the k-mesh is then 0.45 eV. That gives a mean electronic permittivity of 10.02 and a static one of 29.5, with the lowest vibration at 59 cm⁻¹. That relaxation, and any run in PBEsol with phonons or Berry phases, count in this record's times, but not in its values.", "The remaining notes are on the crystal's structure and ground state.", "The magnetic order is undecided, since the lowest states are too close to rank with confidence."]}, "run_times": {"this_property": ["r²SCAN+U finite-difference Γ-point phonons with their ground state (40 atoms, 80 k-points, spin-polarised): 36 min on 16 vCPUs (AMD EPYC).", "r²SCAN+U single point with Berry-phase polarisation, 37 runs (40 atoms, 112 k-points, spin-polarised): 35 s to 5.6 min each on 16 vCPUs, summing to 90 min.", "HSE06 single point (40 atoms, 16 k-points, spin-polarised): 98 s on 16 vCPUs (Intel Xeon).", "HSE06 DFPT permittivity and Born charges with their ground state (40 atoms, 16 k-points, further k-points of its own for the field's response, spin-polarised): 43 min on 32 vCPUs (Intel Xeon).", "PBEsol+U single point, 6 runs (40 atoms, 16 k-points, spin-polarised): 21 to 66 s each on 4 vCPUs, summing to 3.9 min.", "PBEsol+U single point, 2 runs (40 atoms, spin-polarised): 18 s (80 k-points) and 24 s (96 k-points) on 16 vCPUs (AMD EPYC).", "PBEsol+U search for the lowest filling of the orbitals (40 atoms, 9 k-points, spin-polarised, light settings): 18 s on 4 vCPUs (AMD EPYC).", "PBEsol+U relaxation (40 atoms, 32 k-points, spin-polarised, 12 steps): 29 s on 16 vCPUs (AMD EPYC).", "PBEsol+U single point with band energies, 3 runs (40 atoms, 80 k-points, spin-polarised): from 38 s (bands at 30 k-points) to 67 s (bands at 109 k-points) on 16 vCPUs (AMD EPYC), summing to 2.5 min.", "PBEsol+U DFPT Γ-point phonons, permittivity and Born charges with their ground state (40 atoms, 80 k-points, further k-points of its own for the field's response, spin-polarised): 16 min on 16 vCPUs (AMD EPYC).", "Together these used 62 vCPU-hours."]}}